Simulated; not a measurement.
{"formula": "CuWO4", "space_group": "P-1", "property": "the elastic constants, and the bulk, shear and Young's moduli", "method": {"name": "small strains, starting from the crystal as relaxed in AM05", "program": "VASP 6.6.1", "run_in": "AM05", "as_run": ["VASP strained the relaxed crystal, in AM05."], "in_general": "The cell is strained slightly along each independent direction, its atoms are relaxed, and the elastic constants are read from the stresses, in the ground state's own method and magnetic order. The moduli are Hill's means for a dense polycrystal at 0 K. They say how a perfect crystal gives at first, and nothing of when it yields or breaks. Our DFT code, VASP or ABINIT gives the forces and stresses, and our own scripts fit the constants to them. Outside our DFT code they also relax the atoms, and they correct VASP's stress for its cutoff."}, "notes": ["VASP strained the relaxed crystal, in AM05."], "values": {"bulk_modulus_in_GPa": null, "shear_modulus_in_GPa": null, "Young's_modulus_in_GPa": null}, "structure": {"cell": {"a": 4.785, "b": 4.88, "c": 5.984, "alpha": 86.64, "beta": 79.85, "gamma": 85.55}, "sites": [["Cu", "2i", 0.0098, 0.2544, 0.3477], ["W", "2i", 0.4796, 0.256, 0.8326], ["O", "2i", 0.2296, 0.9039, 0.3798], ["O", "2i", 0.2535, 0.4351, 0.6582], ["O", "2i", 0.2861, 0.9526, 0.9198], ["O", "2i", 0.2898, 0.4299, 0.1241]], "relaxed_in": "AM05", "starting_structure": "a measured one from the Crystallography Open Database"}, "notes_on_the_results": {"notes": ["Stiffness: no result. A strained cell's calculation didn't finish."]}, "run_times": {"this_calculation": ["The learned potential PET-OMat, finite-difference Hessian to precondition DFT's relaxation, 5 runs (24 atoms): 10 to 14 s each on 4 vCPUs (Intel Xeon), summing to 63 s.", "VASP, AM05 relaxation in a fixed cell for the elastic constants, 2 runs (24 atoms, 504 k-points, spin-polarised, 5 steps): 2.1 to 2.2 h each on 32 vCPUs (Intel Xeon).", "VASP, AM05 relaxation in a fixed cell for the elastic constants, unfinished (24 atoms, 504 k-points, spin-polarised): 5.0 h on 32 vCPUs (Intel Xeon).", "Together these used 298 vCPU-hours."]}}